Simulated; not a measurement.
{"formula": "Ba2MnNbS6", "space_group": "Fm-3m", "property": "relaxed structure and formation energy", "method": {"name": "r²SCAN", "program": "dft", "known_error": "On magnetic metals in our tests, it missed measured formation enthalpies by 0.08 eV per atom and volumes by 2% on average. Its competing phases and elements may have used any of our builds. Put on one zero, their energies agreed within 0.13 meV per atom in nine of ten, but about one magnetic run in fifty ended in another state."}, "notes": ["A learned potential took the relaxation's first steps, and DFT finished it. No distortion of lower symmetry was looked for, except any that an order of spins or orbitals brings, so the crystal may be unstable against one.", "The hull is built from a list of measured and predicted phases of these elements, in the same method. Most of those were relaxed by a learned potential and then loosely by DFT, which in a few left the potential's cell as it was.", "In our tests the cohesive energies of 22 transition metals missed by 0.4 eV per atom on average, and a compound carries its elements' errors in proportion.", "The states at the Fermi level are averaged over about 0.1 eV.", "Our list of phases has no other structure of this formula, so none was compared.", "Without a U, r²SCAN can turn an insulating sulfide or selenide with moments into a metal, as r²SCAN did GaV₄S₈ in our tests, though most such metals had no gap in HSE06 either.", "r²SCAN can give a metal moments that are too large, or that the real one lacks, and can choose the wrong order."], "values": {"formation_energy_eV_per_atom": -1.563, "energy_above_hull_meV_per_atom": 74, "cohesive_energy_eV_per_atom": 4.71, "band_gap_eV": 0.0, "states_at_fermi_level_per_eV_per_atom": 0.29, "unenhanced_sommerfeld_coefficient_mJ_per_K2_per_mol_of_atoms": 0.69, "density_g_per_cm3": 4.46, "volume_Å3_per_atom": 22.9, "magnetic_order": "antiferromagnetic", "kind_of_order_is_decided_in_this_method": true, "net_moment_μB_per_formula_unit": 0.0, "dimensions_of_bonding": 3, "is_polar": false, "nearest_neighbours_Å": {"Mn–S": 2.42, "Nb–S": 2.43, "Ba–S": 3.43}, "neighbours": {"Ba": "12 S at 3.43 Å [BaS₁₂ cuboctahedron]", "Mn": "6 S at 2.42 Å [MnS₆ octahedron]", "Nb": "6 S at 2.43 Å [NbS₆ octahedron]", "S": "1 Mn at 2.42 Å, 1 Nb at 2.43 Å (Mn–S–Nb 180°) and 4 Ba at 3.43 Å"}, "lowest_mixture_of_other_formulas": [{"formula": "Ba3Nb2S9", "space_group": "P2_1/c", "share_of_atoms": 0.7, "formation_energy_eV_per_atom": -1.66, "structure_is_by_analogy": true}, {"formula": "BaMnS2", "space_group": "Pnma", "share_of_atoms": 0.2, "formation_energy_eV_per_atom": -1.811, "structure_is_from": "the Materials Project"}, {"formula": "MnS", "space_group": "F-43m", "share_of_atoms": 0.1, "formation_energy_eV_per_atom": -1.12, "structure_is_from": "the Materials Project"}], "energy_above_that_mixture_meV_per_atom": 74}, "structure": {"cell": {"a": 9.712}, "sites": [["Ba", "8c", 0.25, 0.25, 0.25], ["Mn", "4a", 0, 0, 0], ["Nb", "4b", 0.5, 0.5, 0.5], ["S", "24e", 0.2495, 0, 0]], "relaxed_in": "r²SCAN", "before_relaxation": {"source": "a calculated one from the Open Quantum Materials Database", "space_group": "Fm-3m", "cell": {"a": 9.679}, "sites": [["Ba", "8c", 0.25, 0.25, 0.25], ["Mn", "4a", 0, 0, 0], ["Nb", "4b", 0.5, 0.5, 0.5], ["S", "24e", 0.247, 0, 0]]}}, "notes_on_the_results": {"notes": ["Through its 12 S, Ba shares faces with 6 Ba, 4 Mn and 4 Nb, and corners with 12 Ba. Through its 6 S, Mn shares faces with 8 Ba, and corners with 6 Nb. Through its 6 S, Nb shares faces with 8 Ba, and corners with 6 Mn.", "The formation energy is relative to bcc Ba, antiferromagnetic δ-Mn (lower in r²SCAN than its usual form), bcc Nb and orthorhombic S₈.", "The MnS in the mixture lies 45 meV per atom below its usual form, which is in space group Fm-3m (COD 9008675).", "Its electrons could fill whole bands, but these overlap the next by at least 1.01 eV."]}, "run_times": {"relaxation_and_ground_state": ["The learned potential PET-OMat, first guess at the structure, which DFT may not use (10 atoms): 9 s on 4 vCPUs (AMD EPYC).", "r²SCAN single point, 13 runs (spin-polarised): from 8 s (10 atoms, 4×4×4 k-mesh, light settings) to 18 s (20 atoms, 36 k-points, light settings) on 4 vCPUs (AMD EPYC), summing to 2.5 min.", "r²SCAN single point, 3 runs (20 atoms, spin-polarised): from 10 s (108 k-points, light settings) to 13 s (216 k-points) on 16 vCPUs (AMD EPYC), summing to 36 s.", "r²SCAN relaxation (10 atoms, 6×6×6 k-mesh, spin-polarised, 5 steps): 10 s on 16 vCPUs (AMD EPYC).", "r²SCAN single point with band energies (20 atoms, 216 k-points, bands at 78 k-points, spin-polarised): 38 s on 16 vCPUs (AMD EPYC).", "Together these used 33 vCPU-minutes."]}}